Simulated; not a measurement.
{"formula": "Mg3Zn4Ga2", "space_group": "C2/m", "property": "electric field gradients and quadrupole couplings", "method": {"name": "r²SCAN", "program": "dft", "known_error": "In our tests on 74 crystals, 83 quadrupole couplings of various elements lay typically 10% from the measured ones, and within 25% four times in five, though small ones can be far off."}, "notes": ["The gradients are for atoms at rest. Vzz is the tensor's principal value of largest size. A coupling is the size of eQVzz/h, for the isotope's tabulated quadrupole moment Q (Stone, IAEA, INDC(NDS)-0833, 2021). A site's number counts its element's sites in the structure's order."], "caution": "Some of these results are doubtful; see the notes after them.", "values": {"sites": {"Mg1": {"Vzz_1e21_V_per_m2": 0.76, "asymmetry": 0.2, "isotope": "25Mg", "quadrupole_coupling_size_MHz": 3.68, "highest_NQR_line_MHz": 1.09}, "Mg2": {"Vzz_1e21_V_per_m2": -0.34, "asymmetry": 0.29, "isotope": "25Mg", "quadrupole_coupling_size_MHz": 1.65, "highest_NQR_line_MHz": 0.488}, "Zn1": {"Vzz_1e21_V_per_m2": 6.23, "asymmetry": 0.18, "isotope": "67Zn", "quadrupole_coupling_size_MHz": 18.4, "highest_NQR_line_MHz": 5.48}, "Zn2": {"Vzz_1e21_V_per_m2": 5.78, "asymmetry": 0.04, "isotope": "67Zn", "quadrupole_coupling_size_MHz": 17.0, "highest_NQR_line_MHz": 5.11}, "Ga": {"Vzz_1e21_V_per_m2": 6.5, "asymmetry": 0.11, "Vzz_axis": "at 83° to its shortest bond (to Zn)", "isotope": "69Ga", "quadrupole_coupling_size_MHz": 26.9, "highest_NQR_line_MHz": 13.5}}}, "structure": {"cell": {"a": 9.643, "b": 4.294, "c": 8.284, "beta": 115.96}, "sites": [["Mg", "2a", 0, 0, 0], ["Mg", "4i", 0.3359, 0, 0.3253], ["Zn", "4i", 0.0777, 0, 0.4129], ["Zn", "4i", 0.2965, 0, 0.9661], ["Ga", "4i", 0.3898, 0, 0.7258]], "relaxed_in": "r²SCAN", "starting_structure": "a calculated one from the Alexandria database"}, "ground_state": {"method": "r²SCAN", "program": "dft", "energy_above_hull_meV_per_atom": 52, "magnetic_order": "none"}, "notes_on_the_results": {"notes": ["By Löwdin's projections, Ga's p orbital along the axis of Vzz holds 1.17 electrons, and the two across it 1.27 each on average. These counts move charge from anions to cations, so they compare only between sites with like neighbours, and to about 0.03 electron. In our tests an imbalance of under 0.2 electron followed the gradient poorly.", "At Mg1, Mg2, Zn1 and Zn2, a coarser mesh of k-points may change the gradient by up to a quarter, or by 0.04 × 10²¹ V/m² where it is small."]}, "run_times": {"this_property": ["r²SCAN single point with electric field gradients, 2 runs (9 atoms): 20 s (1,344 k-points) and 42 s (3,000 k-points) on 16 vCPUs (AMD EPYC).", "r²SCAN single point (9 atoms, 576 k-points): 15 s on 16 vCPUs (AMD EPYC).", "Together these used 21 vCPU-minutes."]}}